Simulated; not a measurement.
{"formula": "Hf4Fe2In3Sn2", "space_group": "P2/m", "property": "altermagnetism and spin splitting", "method": {"name": "r²SCAN", "program": "dft", "known_error": "Its classing of a given order agreed with a second analysis for all 137 antiferromagnets in our tests, so it is as sure as the calculated order and structure."}, "notes": ["The values leave out spin–orbit coupling.", "The remaining notes are on the crystal's structure and ground state.", "r²SCAN puts the magnetic metals Cr, Fe and Co too low in energy beside many of their compounds, so one that has been made can seem unstable, most of all where that element is among its competing phases.", "r²SCAN can give a metal moments that are too large, or that the real one lacks, and can choose the wrong order."], "values": {"is_altermagnet": false, "largest_spin_moment_within_a_sphere_μB": 1.58}, "structure": {"cell": {"a": 7.393, "b": 3.294, "c": 9.116, "beta": 94.1}, "sites": [["Hf", "2m", 0.2965, 0, 0.5671], ["Hf", "2m", 0.3099, 0, 0.1616], ["Fe", "2n", 0.423, 0.5, 0.3705], ["In", "1b", 0, 0.5, 0], ["In", "2n", 0.3529, 0.5, 0.8654], ["Sn", "2n", 0.0413, 0.5, 0.3322]], "relaxed_in": "r²SCAN", "starting_structure": "a calculated one, made by putting other elements into a structure from the Materials Project or the Crystallography Open Database and relaxing it with the learned potential PET-OMat"}, "ground_state": {"method": "r²SCAN", "program": "dft", "energy_above_hull_meV_per_atom": 55, "magnetic_order": "antiferromagnetic"}, "notes_on_the_results": {"notes": ["In the calculated order, spins are parallel out to 6.59 Å, and opposed in all of the Fe–Fe pairs at 6.84 Å and in none at 6.93 Å. The real crystal's pattern can be another.", "It isn't an altermagnet, since a translation takes one spin's atoms to the other's, which makes the two spins' bands the same at every k-point. None of the orders that were searched is one."]}}